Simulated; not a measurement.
{"formula": "CoAlCl6", "space_group": "C2", "property": "one free layer's structure and bands, and the energy to peel it off the crystal", "method": {"name": "r²SCAN+U+rVV10 (U = 2.3 eV on Co), with HSE06 for the gap that is marked so", "program": "dft", "known_error": "Layers with moments or a Hubbard U are all but untested against measurement, and in our tests of r²SCAN+rVV10 on others its exfoliation energies lay within the wide scatter of measurements for three crystals and 35% under the one measurement for a fourth, the gaps of 11 monolayers were on average a fifth narrower than tunnelling spectra give on a substrate (which itself narrows them), and the ionisation energies of three dichalcogenides were within 0.15 eV of the usual values on a substrate, so that with the narrow gaps their affinities came out 0.4 to 0.6 eV too large, while wide-gap BN's ionisation energy was 1.5 eV too small. Those tests were all without HSE06."}, "notes": ["The layer's gap and levels depend on the Hubbard U, and on the program: in our tests on three such layers, two programs' gaps differed by 0.03 to 0.5 eV.", "The layer's values leave out spin–orbit coupling.", "The shortest contact between the crystal's layers is Cl–Cl.", "The layer was relaxed with about 14 Å of vacuum between its images, keeping its symmetry, and wasn't tested for distortions or unstable vibrations. Its cell is converged to about 0.3% by its stress, with any steps made between relaxations in fixed cells.", "The space group and the ground state are the bulk crystal's, as are the sizes of the errors in the later notes, though their warnings about the method hold for the layer too.", "The remaining notes are on the crystal's structure and ground state.", "In a compound of low-spin Fe, Co or Ni without moments, the gap in r²SCAN+U+rVV10 can be too wide as well as too narrow."], "caution": "Some of these results are doubtful; see the notes after them.", "structure": {"free_layer": {"layer_group_in_its_standard_setting": "p312", "cell": {"a": 5.828, "b": 5.828, "gamma": 120.0}, "columns": ["element", "x", "y", "height_Å"], "atoms": [["Co", 0.3333, 0.6667, 0.0], ["Al", 0.0, 0.0, 0.0], ["Cl", 0.0275, 0.6866, -1.3], ["Cl", 0.3134, 0.3409, -1.3], ["Cl", 0.6591, 0.9725, -1.3], ["Cl", 0.0275, 0.3409, 1.3], ["Cl", 0.3134, 0.9725, 1.3], ["Cl", 0.6591, 0.6866, 1.3]], "relaxed_in": "r²SCAN+U+rVV10 (U = 2.3 eV on Co)"}, "bulk_crystal": {"cell": {"a": 5.831, "b": 10.089, "c": 6.035, "beta": 108.14}, "sites": [["Co", "2a", 0, 0, 0], ["Al", "2a", 0, 0.3333, 0], ["Cl", "4c", 0.2158, 0.163, 0.2277], ["Cl", "4c", 0.2438, 0.9905, 0.7748], ["Cl", "4c", 0.2449, 0.8465, 0.226]], "relaxed_in": "r²SCAN+U+rVV10 (U = 2.3 eV on Co)", "starting_structure": "a calculated one from the Open Quantum Materials Database"}}, "values": {"exfoliation_energy_meV_per_Å2": 13.2, "exfoliation_energy_meV_per_atom": 49, "layer_band_gap_eV": 2.57, "layer_gap_is_direct": null, "layer_least_direct_gap_eV": 2.59, "layer_least_direct_gap_at": "K", "layer_band_gap_hse06_eV": 3.66, "layer_ionisation_energy_eV": 7.98, "layer_electron_affinity_eV": 5.41, "layer_magnetic_order": "none", "layer_thickness_between_outermost_nuclei_Å": 2.6, "layer_strain_when_freed_percent": {"least": -0.1, "greatest": 0.1}, "layer_spacing_in_the_crystal_Å": 5.73, "shortest_contact_between_layers_Å": 3.62}, "ground_state": {"method": "r²SCAN+U+rVV10", "program": "dft", "energy_above_hull_meV_per_atom": 39, "magnetic_order": "none"}, "notes_on_the_results": {"notes": ["The layer's gap comes out indirect, with its valence top at K and its conduction bottom at a point 0.6 of the way from Γ to K, but by under 0.1 eV, too little for the method to settle.", "In HSE06, by the DFT code, at the same positions and without spin–orbit coupling, the layer's gap is 3.66 eV, direct or nearly so. If this gap lies between the filled and the empty d levels of Co, HSE06 may overstate it, since in pyrite it sets such levels over 1 eV farther apart than GW does (Zhang and Jiang, 2021, Front. Chem. 9, 747972). The crystal's gap in HSE06 is 3.41 eV."]}, "run_times": {"this_property": ["r²SCAN+U+rVV10 single point, 9 runs (8 atoms): from 6 s to 14 s (both of those: 80 k-points) on 4 vCPUs, summing to 81 s.", "r²SCAN+U+rVV10 relaxation in a fixed cell, 2 runs (8 atoms, 16 k-points, cell with vacuum): 15 s (3 steps) and 15 s (4 steps) on 4 vCPUs (Intel Xeon).", "r²SCAN+U+rVV10 single point with band energies, 3 runs (8 atoms, 16 k-points, cell with vacuum): from 17 s (bands at 18 k-points) to 22 s (bands at 22 k-points) on 4 vCPUs, summing to 58 s.", "HSE06 single point with band energies, 2 runs (8 atoms): 15 s (63 k-points, bands at 4 k-points) and 34 s (32 k-points, bands at 3 k-points, cell with vacuum) on 16 vCPUs (AMD EPYC).", "Together these used 24 vCPU-minutes."]}}